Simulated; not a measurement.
{"formula": "CdFeF5", "space_group": "C2/c", "property": "refractive index and optical absorption", "method": {"name": "r²SCAN+U by independent particles, moved to HSE06's gap, without excitons, local fields, phonons or spin–orbit coupling", "program": "dft", "known_error": "We have no test on magnets, and in our tests on 54 other crystals with direct gaps over 1.2 eV, it missed the refractive index measured below the gap by 3% on average."}, "notes": ["In a magnet one shift for all transitions is crude, and those within an ion's own shell, which colour many such crystals, are missing. Its magnetic order, with its orbitals, has less symmetry than the given structure, and so adds to any difference between polarisations. Domains, or warmth, would average that part out.", "The onsets share the error of HSE06's gap. In our tests on 44 magnetic insulators of 3d metals, HSE06 missed the measured gap, mostly an edge of absorption, by 0.7 eV on average, and was usually too wide.", "The remaining notes are on the crystal's structure and ground state.", "In our tests on five chlorides and bromides, the gap in r²SCAN with a U was up to 1.5 eV too narrow. We have tested no fluoride, whose gap may be several eV too narrow.", "r²SCAN+U can choose the wrong magnetic order, or give one to a crystal that really has none."], "caution": "Some of these results are doubtful; see the notes after them.", "values": {"refractive_index_at_long_wavelengths": 1.54, "electronic_permittivity": 2.37, "refractive_index_at_589_nm": 1.56, "refractive_index_at_589_nm_by_polarisation": {"at 4° from c": 1.53, "at 4° from b": 1.55, "perpendicular to the bc plane": 1.59}, "birefringence_at_long_wavelengths": 0.047, "birefringence_at_589_nm": 0.053, "abbe_number": 41, "onset_of_direct_absorption_at_1_per_μm_eV": 4.9, "onset_above_band_gap_eV": 0.33, "onset_of_direct_absorption_at_10_per_μm_eV": 5.99, "direct_absorption_at_589_nm_per_μm": 0, "efficiency_of_an_ideal_solar_cell_0.5_μm_thick_by_direct_absorption_percent": 0.0}, "structure": {"cell": {"a": 8.922, "b": 6.45, "c": 7.613, "beta": 115.28}, "sites": [["Cd", "4e", 0, 0.4572, 0.25], ["Fe", "4a", 0, 0, 0], ["F", "4e", 0, 0.076, 0.25], ["F", "8f", 0.0195, 0.2971, 0.9745], ["F", "8f", 0.2333, 0.0318, 0.6226]], "relaxed_in": "r²SCAN+U (U = 2.5 eV on Fe)", "starting_structure": "a guess, made by putting other elements into another crystal's structure, and relaxing or resizing it with learned potentials"}, "ground_state": {"method": "r²SCAN+U", "program": "dft", "energy_above_hull_meV_per_atom": 33, "magnetic_order": "antiferromagnetic"}, "notes_on_the_results": {"notes": ["Every transition is moved up by 1.30 eV, which makes the least direct gap 4.57 eV, as in HSE06. That is also its band gap.", "The transition across r²SCAN+U's least direct gap is weak: its Kane energy 2|p|²/m is 0.04 eV, as a mean over polarisations. That is summed over the 2 transitions within about 0.03 eV of the lowest. No transition at that point up to 3.0 eV higher has a mean Kane energy of 1 eV.", "Direct absorption that is under 1 per μm, but can still matter in a thick piece, begins at the least direct gap of 4.57 eV.", "Some polarisation reaches 1 per μm at 4.68 eV, but from 5.27 to 5.52 eV none does, and only at 5.65 eV do they all. The first polarisation lies at 33° from b and the last nearly perpendicular to the bc plane, 85° apart. In between, the strongest absorption falls back to 0.39 per μm, at 5.35 eV.", "Up to 12 eV, the mean ε₂, smoothed by 0.1 eV, has peaks of 2.1 at 6.2 eV, 1.8 at 7.2 eV and 1.6 at 8.3 eV.", "A weaker band lies below the main absorption, and the onset at 1 per μm may be either's."]}, "run_times": {"this_property": ["HSE06 single point with band energies (28 atoms, 18 k-points, bands at 6 k-points, spin-polarised): 56 s on 16 vCPUs (Intel Xeon).", "r²SCAN+U single point with independent-particle optics (28 atoms, 120 k-points, 60-point k-mesh for the optics, 247 bands, k·p interpolation between the k-points, spin-polarised): 2.7 min on 16 vCPUs (Intel Xeon).", "r²SCAN+U single point with independent-particle optics (28 atoms, 120 k-points, 1 k-point for the optics, 65 empty bands, spin-polarised): 3.0 min on 16 vCPUs (Intel Xeon).", "Together these used 1.8 vCPU-hours."]}}